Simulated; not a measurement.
{"series": "Sn adatoms on Ge(100), with different endings", "what_changes": "the surface's ending", "about": "These values are gathered from the members' own records, and the series may have further members that aren't given here. A pair of members is compared in the methods that have both. The methods disagree on it if two put it in opposite orders, each by more than any stated margin, and it's otherwise too close to tell if one is within that margin. Signs are counted likewise. A percentage is null where the mean size is within the margin. Agreement between methods doesn't show that they're right.", "quantities": [{"quantity": "adsorption energy, in eV", "methods_and_checks": ["Plane-wave PAW in the DFT code. Sites and paths were searched on a learned potential that was corrected to each member's first method, and were converged in every semilocal one, while any hybrid's values are single points. An adsorption energy is from the clean slab and the free atom, and is negative where the atom binds. Against 26 measured adsorption energies of metal atoms, nearly all on metals, r²SCAN+rVV10's median error is 26% (0.53 eV; always guessing the measured median gives 15%), and it binds too strongly in 21. That misses our mark of 10%."], "members": [{"member": "Ge(100)-(2×1), with one H on each dimer atom", "note": "Its own record lists a doubt. The search's lowest site opens no bond of the surface's caps. A separate start, with the atom inside one of the surface's bonds to H, ended with one Ge–H bond open, 0.37 eV higher in r²SCAN+rVV10. That is only a local minimum, and other such structures, which can be far lower, weren't sought.", "r²SCAN+rVV10": -2.393, "rev-vdW-DF2": -2.43, "PBEsol": -2.506, "HSE06+D3(BJ)": -2.534}, {"member": "bare Ge(100), with buckled dimers (p(2×2))", "note": "Its own record lists a doubt.", "r²SCAN+rVV10": -3.192, "rev-vdW-DF2": -3.128, "PBEsol": -3.343, "HSE06+D3(BJ)": -3.214}], "agreement": {"margin": 0.02, "all methods": {"on_each_member's_sign": {"agree": 2, "disagree": 0}, "on_each_pair's_order": {"agree": 1, "disagree": 0}}, "rev-vdW-DF2 against r²SCAN+rVV10": {"on_each_member's_sign": {"agree": 2, "disagree": 0}, "on_each_pair's_order": {"agree": 1, "disagree": 0}, "mean_difference": 0.0135, "mean_absolute_difference_as_percent_of_the_mean_size": 1.8, "mean_absolute_difference_in_changes_between_members_as_percent_of_their_mean_size": 12.6}, "PBEsol against r²SCAN+rVV10": {"on_each_member's_sign": {"agree": 2, "disagree": 0}, "on_each_pair's_order": {"agree": 1, "disagree": 0}, "mean_difference": -0.132, "mean_absolute_difference_as_percent_of_the_mean_size": 4.7, "mean_absolute_difference_in_changes_between_members_as_percent_of_their_mean_size": 4.8}, "HSE06+D3(BJ) against r²SCAN+rVV10": {"on_each_member's_sign": {"agree": 2, "disagree": 0}, "on_each_pair's_order": {"agree": 1, "disagree": 0}, "mean_difference": -0.0815, "mean_absolute_difference_as_percent_of_the_mean_size": 2.9, "mean_absolute_difference_in_changes_between_members_as_percent_of_their_mean_size": 14.9}}}]}